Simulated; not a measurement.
{"formula": "MnPt4", "space_group": "C2/m", "property": "relaxed structure and formation energy", "method": {"name": "r²SCAN", "program": "our DFT code", "known_error": "On magnetic metals in our tests, it missed measured formation enthalpies by 0.08 eV per atom and volumes by 2% on average. Its competing phases and elements may have used any of our builds. Put on one zero, their energies agreed within 0.13 meV per atom in nine of ten, but about one magnetic run in fifty ended in another state."}, "notes": ["A learned potential took the relaxation's first steps, and DFT finished it. No distortion of lower symmetry was looked for, except any that an order of spins or orbitals brings, so the crystal may be unstable against one.", "The values with spin–orbit coupling rest on a further run, with no atom moved and the spins started along c. All the others leave it out. In our tests on six compounds, our DFT code and VASP differed by 0.01 eV per atom on average in the coupling's effect on the formation energy.", "The hull is built from a list of measured and predicted phases of these elements, in the same method. Most of those were relaxed by a learned potential and then loosely by DFT, which in a few left the potential's cell as it was.", "In our tests the cohesive energies of 22 transition metals missed by 0.4 eV per atom on average, and a compound carries its elements' errors in proportion.", "The states at the Fermi level are averaged over about 0.1 eV.", "A label such as Pt1 counts that element's sites, in the structure's order.", "The formation energy is relative to antiferromagnetic δ-Mn (lower in r²SCAN than its usual form) and fcc Pt.", "Our list of phases has no other structure of this formula, so none was compared.", "r²SCAN can give a metal moments that are too large, or that the real one lacks, and can choose the wrong order."], "caution": "Some of these results are doubtful; see the notes after them.", "structure": {"cell": {"a": 14.203, "b": 3.912, "c": 5.524, "beta": 101.09}, "sites": [["Mn", "4i", 0.3996, 0, 0.2007], ["Pt", "2a", 0, 0, 0], ["Pt", "2c", 0, 0, 0.5], ["Pt", "4i", 0.1957, 0, 0.5999], ["Pt", "4i", 0.2004, 0, 0.1001], ["Pt", "4i", 0.4006, 0, 0.7044]], "relaxed_in": "r²SCAN", "before_relaxation": {"source": "a calculated one from the Alexandria database", "space_group": "Imma", "cell": {"a": 4.024, "b": 5.496, "c": 14.157}, "sites": [["Mn", "4e", 0, 0.25, 0.3978], ["Pt", "4a", 0, 0, 0], ["Pt", "4e", 0, 0.25, 0.5969], ["Pt", "8h", 0, 0.0003, 0.1907]]}}, "values": {"formation_energy_eV_per_atom": -0.407, "energy_above_hull_meV_per_atom": 13, "cohesive_energy_eV_per_atom": 5.6, "band_gap_eV": 0.0, "states_at_fermi_level_per_eV_per_atom": 0.82, "unenhanced_sommerfeld_coefficient_mJ_per_K2_per_mol_of_atoms": 1.93, "density_g_per_cm3": 18.42, "volume_Å3_per_atom": 15.06, "magnetic_order": "antiferromagnetic", "kind_of_order_is_decided_in_this_method": true, "net_moment_μB_per_formula_unit": 0.0, "formation_energy_with_spin_orbit_eV_per_atom": -0.387, "band_gap_with_spin_orbit_eV": 0.0, "states_at_fermi_level_with_spin_orbit_per_eV_per_atom": 0.85, "dimensions_of_bonding": 3, "is_polar": false, "nearest_neighbours_Å": {"Mn–Pt": 2.73, "Pt–Pt": 2.73}, "neighbours": {"Mn": "12 Pt at 2.73 to 2.78 Å [cuboctahedron]", "Pt1": "8 Pt (6 at 2.76 and 2 at 2.79 Å) and 4 Mn at 2.77 Å [cuboctahedron]", "Pt2": "8 Pt (2 at 2.73, 2 at 2.76 and 4 at 2.78 Å) and 4 Mn at 2.77 Å [cuboctahedron]", "Pt3": "10 Pt at 2.73 to 2.86 Å and 2 Mn at 2.73 Å [cuboctahedron]", "Pt4": "9 Pt at 2.75 to 2.79 Å and 3 Mn (2 at 2.77 and 1 at 2.78 Å) [cuboctahedron]", "Pt5": "3 Mn (1 at 2.74 and 2 at 2.78 Å) and 9 Pt at 2.76 to 2.86 Å [cuboctahedron]"}, "shortest_distances_of_other_pairs_Å": {"Mn–Mn": 3.91}, "lowest_mixture_of_other_formulas": [{"formula": "MnPt5", "space_group": "Cmmm", "share_of_atoms": 0.6, "formation_energy_eV_per_atom": -0.357, "structure_is_from": "Alexandria"}, {"formula": "MnPt3", "space_group": "Pm-3m", "share_of_atoms": 0.4, "formation_energy_eV_per_atom": -0.515, "structure_is_from": "the Materials Project"}], "energy_above_that_mixture_meV_per_atom": 13}, "notes_on_the_results": {"notes": ["The crystal's relaxation began in space group Imma with 10 atoms in the primitive cell, and didn't keep that symmetry.", "Against the structure on which the magnetic orders were first compared, the lowest one's relaxation strains the crystal by up to 10.2% and shifts atoms by up to 0.57 Å."]}, "run_times": {"relaxation_and_ground_state": ["The learned potential PET-OMat, first guess at the structure, which DFT may not use (10 atoms): 7 s on 4 vCPUs (Intel Xeon).", "Our DFT code, r²SCAN single point, 3 runs (10 atoms, spin-polarised): from 19 s (72 k-points) to 56 s (320 k-points, light settings) on 4 vCPUs (Intel Xeon), summing to 1.8 min.", "Our DFT code, r²SCAN single point, 19 runs (spin-polarised): from 11 s (10 atoms, 400 k-points, light settings) to 3.1 min (40 atoms, 120 k-points, light settings) on 16 vCPUs, summing to 19 min.", "Our DFT code, r²SCAN relaxation, 6 runs (spin-polarised): from 9 s (10 atoms, 240 k-points, 5 steps) to 3.5 min (40 atoms, 60 k-points, 10 steps) on 16 vCPUs, summing to 9.3 min.", "Our DFT code, r²SCAN single point with band energies (40 atoms, 144 k-points, bands at 131 k-points, spin-polarised): 7.2 min on 16 vCPUs (Intel Xeon).", "Our DFT code, r²SCAN single point with density of states (40 atoms, 40 k-points, 320-point k-mesh for the density of states, spin-polarised): 3.7 min on 16 vCPUs (Intel Xeon).", "Our DFT code, r²SCAN+SOC single point with density of states (40 atoms, 40 k-points, 320-point k-mesh for the density of states): 20 min on 16 vCPUs (Intel Xeon).", "Together these used 16 vCPU-hours."]}}